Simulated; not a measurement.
{"formula": "ThP", "space_group": "Fm-3m", "property": "relaxed structure and formation energy", "method": {"name": "r²SCAN", "program": "our DFT code", "known_error": "On compounds other than oxides and halides in our tests, it missed measured formation enthalpies by 0.06 eV per atom and volumes by 1.6% on average. Its competing phases and elements may have used any of our builds. Put on one zero, their energies agreed within 0.13 meV per atom in nine of ten, but about one magnetic run in fifty ended in another state."}, "notes": ["A learned potential took the relaxation's first steps, and DFT finished it. No distortion of lower symmetry was looked for, except any that an order of spins or orbitals brings, so the crystal may be unstable against one.", "The values with spin–orbit coupling rest on a further run, with no atom moved. All the others leave it out. In our tests on ThN and ThTe, the coupling raised the formation energy by 0.01 eV per atom in our DFT code, but by 0.06 and 0.03 in VASP.", "The hull is built from a list of measured and predicted phases of these elements, in the same method. Most of those were relaxed by a learned potential and then loosely by DFT, which in a few left the potential's cell as it was.", "In our tests the cohesive energies of Th to Cm missed by up to 1 eV per atom.", "The states at the Fermi level are averaged over about 0.1 eV.", "The formation energy is relative to fcc Th and black P (measured enthalpies usually start from red P or else from white P, which lies higher).", "Thorium has no stable isotope, so this crystal is radioactive."], "values": {"formation_energy_eV_per_atom": -1.741, "energy_above_hull_meV_per_atom": 0, "cohesive_energy_eV_per_atom": 6.4, "band_gap_eV": 0.0, "states_at_fermi_level_per_eV_per_atom": 0.6, "unenhanced_sommerfeld_coefficient_mJ_per_K2_per_mol_of_atoms": 1.42, "density_g_per_cm3": 8.64, "volume_Å3_per_atom": 25.26, "magnetic_order": "none", "formation_energy_with_spin_orbit_eV_per_atom": -1.739, "band_gap_with_spin_orbit_eV": 0.0, "states_at_fermi_level_with_spin_orbit_per_eV_per_atom": 0.59, "dimensions_of_bonding": 3, "is_polar": false, "nearest_neighbours_Å": {"Th–P": 2.93}, "neighbours": {"Th": "6 P at 2.93 Å [ThP₆ octahedron]", "P": "6 Th at 2.93 Å"}, "lowest_mixture_of_other_formulas": [{"formula": "Th3P4", "space_group": "I-43d", "share_of_atoms": 0.7, "formation_energy_eV_per_atom": -1.63, "structure_is_from": "the Materials Project"}, {"formula": "Th2P", "space_group": "Pnnm", "share_of_atoms": 0.3, "formation_energy_eV_per_atom": -0.969, "structure_is_by_analogy": true}], "energy_above_that_mixture_meV_per_atom": -310}, "measured": ["Measured at an unlisted temperature: a = 5.824 Å (Javorsky and Benz, Journal of Nuclear Materials 23, 192, 1967; COD 1538567). The relaxed volume is 2.3% larger.", "The measured bulk modulus is 137 GPa, by high-pressure x-ray diffraction (Olsen et al., Journal of Applied Crystallography, 1989).", "Measured: band gap 0 eV (rocksalt, metallic, no gap).", "Measured: cohesive energy 1270 kJ/mol, or 6.581 eV per atom (heats of formation).", "Measured: cohesive energy 1270 kJ/mol (heats of formation).", "Measured: density 8.81 g/cm³ (cubic).", "Measured: density 8.813 g/cm³ (X-ray).", "Measured: density 8.81 g/cm³ (NaCl type, 298 K, P-deficient).", "Measured: formation enthalpy -83.2 kcal/mol (single crystal, 298 K).", "Measured: formation enthalpy -83.2 kcal/mol, or -1.8 eV/atom (single crystal, 298 K).", "Measured: volume 24.62 Å³/atom (diffraction).", "Measured: volume 24.80 Å³/atom (diffraction)."], "structure": {"cell": {"a": 5.869}, "sites": [["Th", "4a", 0, 0, 0], ["P", "4b", 0.5, 0.5, 0.5]], "relaxed_in": "r²SCAN", "before_relaxation": {"source": "a measured one from the Crystallography Open Database", "space_group": "Fm-3m", "cell": {"a": 5.824}, "sites": [["Th", "4a", 0, 0, 0], ["P", "4b", 0.5, 0.5, 0.5]]}}, "notes_on_the_results": {"notes": ["Through its 6 P, Th shares edges with 12 Th, and corners with 6 Th (Th–P–Th 180°).", "Learned potentials relaxed some other structures of this formula and put them higher, and DFT didn't calculate them. The nearest is in space group P6_3/mmc, and is estimated to lie about 130 meV per atom higher.", "The relaxed crystal is itself among the listed phases, one from the Materials Project, and the Materials Project or the COD lists a sample in its space group.", "No lower state came from starting with parallel spins."]}, "run_times": {"relaxation_and_ground_state": ["Our DFT code, r²SCAN single point, 4 runs (2 atoms): from 3 s to 5 s (both of those: 10×10×10 k-mesh, spin-polarised, light settings) on 4 vCPUs (AMD EPYC), summing to 17 s.", "Our DFT code, r²SCAN relaxation, 2 runs (2 atoms): 4 s (12×12×12 k-mesh, 4 steps) and 5 s (16×16×16 k-mesh, 3 steps) on 4 vCPUs (AMD EPYC).", "Our DFT code, r²SCAN single point with band energies (2 atoms, 1,024 k-points, bands at 145 k-points): 3 s on 4 vCPUs (AMD EPYC).", "Our DFT code, r²SCAN single point with density of states (2 atoms, 14×14×14 k-mesh): 5 s on 4 vCPUs (AMD EPYC).", "Our DFT code, r²SCAN+SOC single point with density of states (2 atoms, 14×14×14 k-mesh): 6 s on 4 vCPUs (AMD EPYC).", "Together these used 2.7 vCPU-minutes."]}}